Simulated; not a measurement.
{"formula": "Rb2NaAl3F12", "space_group": "R-3m", "property": "relaxed structure and formation energy", "method": {"name": "r²SCAN", "program": "dft", "known_error": "On oxides and halides in our tests, it missed measured formation enthalpies by 0.07 eV per atom and volumes by 1% on average. Its competing phases and elements may have used any of our builds. Put on one zero, their energies agreed within 0.13 meV per atom in nine of ten, but about one magnetic run in fifty ended in another state."}, "notes": ["A learned potential took the relaxation's first steps, and DFT finished it. No distortion of lower symmetry was looked for, except any that an order of spins or orbitals brings, so the crystal may be unstable against one.", "The hull is built from a list of measured and predicted phases of these elements, in the same method. Most of those were relaxed by a learned potential and then loosely by DFT, which in a few left the potential's cell as it was.", "A label such as F1 counts that element's sites, in the structure's order.", "The formation energy is relative to bcc Rb, bcc Na, fcc Al and F₂ molecules.", "The gap of a halide in r²SCAN is typically 25 to 35% too narrow, by our tests."], "structure": {"cell": {"a": 7.002, "c": 17.628}, "sites": [["Rb", "6c", 0, 0, 0.3768], ["Na", "3a", 0, 0, 0], ["Al", "9d", 0.5, 0, 0.5], ["F", "18h", 0.1258, 0.8742, 0.1691], ["F", "18h", 0.1619, 0.8381, 0.9331]], "relaxed_in": "r²SCAN", "before_relaxation": {"source": "a calculated one from the Alexandria database", "space_group": "R-3m", "cell": {"a": 7.116, "c": 17.923}, "sites": [["Rb", "6c", 0, 0, 0.3743], ["Na", "3a", 0, 0, 0], ["Al", "9d", 0.5, 0, 0.5], ["F", "18h", 0.1256, 0.8744, 0.1689], ["F", "18h", 0.1622, 0.8378, 0.9325]]}}, "values": {"formation_energy_eV_per_atom": -3.648, "energy_above_hull_meV_per_atom": 7, "cohesive_energy_eV_per_atom": 4.97, "band_gap_eV": 7.79, "gap_is_direct": false, "least_direct_gap_eV": 7.87, "density_g_per_cm3": 3.35, "volume_Å3_per_atom": 13.86, "magnetic_order": "none", "dimensions_of_bonding": 3, "is_polar": false, "nearest_neighbours_Å": {"Al–F": 1.76, "Na–F": 2.29, "Rb–F": 2.85}, "neighbours": {"Rb": "15 F (3 at 2.85 and 12 at 3.30 to 3.53 Å) [3 more F at 3.97 Å]", "Na": "6 F at 2.29 Å [NaF₆ octahedron, angles 84 to 96°]", "Al": "6 F (2 at 1.76 and 4 at 1.83 Å) [AlF₆ octahedron]", "F1": "2 Al at 1.83 Å (147° apart) and 2 Rb at 3.30 and 3.35 Å", "F2": "1 Al at 1.76 Å, 1 Na at 2.29 Å and 3 Rb (1 at 2.85 and 2 at 3.53 Å)"}, "shortest_distances_of_other_pairs_Å": {"Al–Al": 3.5, "Na–Al": 3.57}, "lowest_mixture_of_other_formulas": [{"formula": "Rb2NaAl6F21", "space_group": "C2", "share_of_atoms": 0.667, "formation_energy_eV_per_atom": -3.74, "structure_is_from": "the Materials Project"}, {"formula": "Rb2NaAlF6", "space_group": "Fm-3m", "share_of_atoms": 0.333, "formation_energy_eV_per_atom": -3.461, "structure_is_from": "the Materials Project"}], "energy_above_that_mixture_meV_per_atom": 0}, "measured": ["Measured on Rb2NaAl3F12 (P21/m): volume 13.57 Å³/atom (diffraction)."], "notes_on_the_results": {"notes": ["Through its 6 F, Na shares corners with 6 Al. Through its 6 F, Al shares corners with 2 Na and 4 Al (Al–F–Al 147°). That count leaves out Rb.", "The crystal lies 7 meV per atom above another structure of this formula, one from the Materials Project in space group P2_1/m. That structure has a formation energy of −3.655 eV per atom and 13.5 Å³ per atom, and is listed with 36 atoms in its primitive cell. On its own mesh of k-points, that structure's gap is 8.0 eV in r²SCAN.", "No moments survive from a start with parallel spins.", "The band gap is indirect, from the zone-boundary point k = (0, 0.5, 1) to Γ. The least direct gap lies at Γ. Here k is in the reciprocal axes of the conventional cell."]}, "run_times": {"relaxation_and_ground_state": ["The learned potential PET-MAD, first guess at the structure, which DFT may not use (18 atoms): 16 s on 4 vCPUs (AMD EPYC).", "r²SCAN single point, 2 runs (18 atoms): 10 s (50 k-points, spin-polarised) and 14 s (196 k-points) on 4 vCPUs (Intel Xeon).", "r²SCAN relaxation (18 atoms, 50 k-points, 5 steps): 13 s on 4 vCPUs (Intel Xeon).", "r²SCAN single point with band energies, 2 runs (18 atoms, 50 k-points): 9 s (bands at 9 k-points) and 12 s (bands at 33 k-points) on 4 vCPUs (Intel Xeon).", "Together these used 4.9 vCPU-minutes."]}}